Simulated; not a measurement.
{"formula": "SrO2", "space_group": "Pnma", "property": "elastic stiffness", "method": {"name": "r²SCAN, from the stresses under strains of about 1% with the atoms relaxed, at 0 K", "program": "dft", "known_error": "In our tests of r²SCAN on semiconductors and insulators without moments, the bulk modulus was typically 6% from the measured one (167 crystals), and the shear modulus 4%, mostly too high (57)."}, "notes": ["The constants are the independent ones, in Voigt's notation, with x along a and y in the plane of a and b.", "The remaining notes are on the crystal's structure and ground state.", "The crystal's structure is within 0.1 Å of space group Immm.", "The gap in r²SCAN is typically 20 to 30% too narrow, by our tests."], "caution": "Some of these results are doubtful; see the notes after them.", "structure": {"cell": {"a": 8.462, "b": 4.895, "c": 4.402}, "sites": [["Sr", "4c", 0.125, 0.25, 0.2428], ["O", "4c", 0.3706, 0.25, 0.5742], ["O", "4c", 0.3797, 0.25, 0.9137]], "relaxed_in": "r²SCAN", "starting_structure": "a calculated one from the Alexandria database"}, "values": {"bulk_modulus_GPa": null, "shear_modulus_GPa": null, "young_modulus_GPa": null, "poisson_ratio": null, "elastically_stable": false, "elastic_constants_GPa": {"C11": 107, "C12": 48.2, "C13": 52.6, "C22": 216, "C23": 26.6, "C33": 96.6, "C44": 35.3, "C55": -10.9, "C66": 52.3}, "density_g_per_cm3": 4.36}, "measured": ["Measured on SrO2 (tetragonal, I4/mmm): density 4.78 g/cm³ (298 K).", "Measured on SrO2 (I4/mmm): density 4.78 g/cm³."], "ground_state": {"method": "r²SCAN", "program": "dft", "energy_above_hull_meV_per_atom": 23, "magnetic_order": "none"}, "notes_on_the_results": {"notes": ["The crystal is mechanically unstable, and has no moduli: the strain ε₅ lowers its energy.", "The remaining notes are on the crystal's structure and ground state.", "The crystal's relaxation moved far from the starting structure.", "The crystal lies 23 meV per atom above another structure of this formula, one from OQMD in space group C2/c.", "Another structure of this formula, a measured one (COD 1010114) in space group I4/mmm, lies 13 meV per atom below the crystal."]}, "run_times": {"this_property": ["r²SCAN relaxation in a fixed cell for the elastic constants, 7 runs (12 atoms, 108 k-points): from 10 s (1 step) to 26 s (5 steps) on 16 vCPUs (Intel Xeon), summing to 2.1 min."]}}